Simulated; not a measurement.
{"material": "amorphous SiO₂/largely crystalline HfO₂ with an oxide layer of 50% Po and 50% Th", "family": "dipole layers between amorphous silica and largely crystalline hafnia", "design": {"dopant": "Th", "codopant": "Po", "share": 50}, "added_cations_1e14_per_cm2": {"Po": 3.63, "Th": 3.63}, "method": "Learned potentials made this structure. NEP89 quenched the two films, and PET-MAD relaxed them, and then, with every mass set to 25 u, melted the middle of the stack at 5000 K, held it at 3200 K for 4.5 ps, cooled it to 1400 K in 9 ps and then to 100 K, and relaxed it. r²SCAN at 500 eV (PAW, Γ point, dipole correction) then relaxed it for up to 12 steps, towards 0.12 eV/Å. Atoms tagged 0 stayed where the potentials put them, and those tagged 2 moved as one body. The undoped stacks' and crystalline oxides' values were calculated beforehand in the DFT code, with the same PAW files. A threshold shift is the vacuum step of a blank, which is the same stack with a layer of HfO₂, less this stack's.", "check_against_measurements": "This method missed its check: for six elements, differences between mean shifts were 0.32 V off, where 0.25 was allowed and predicting no change gives 0.44. That supports a large change's direction, and not its size. The other quantities are unchecked. No measured shift was compared for Po. No measured shift was compared for Th.", "limits": "There is no silicon channel, gate metal or fixed charge, and the layer was put at the interface by hand. The potentials have no explicit long-range electrostatics. PET-MAD's energies favour large dipoles more than r²SCAN's do, so it probably exaggerates differences between layers. The slab's free faces can set its gap. The melt's height is fixed by an assumed volume for each oxide, which the added thickness mostly repeats.", "note": "This is one small glass. Its step scatters from glass to glass by 0.6 to 1.2 V, depending on the layer, so only the mean of many is a prediction. A state's shares are as the DFT code divides it among the atoms, and another division would give other shares.", "zero_of_the_shifts": "The blank only adds HfO₂ to HfO₂, which should shift nothing, yet its vacuum step lies 0.26 ± 0.05 V from that of the stack with no layer, for an unknown cause. So the zero of these shifts is unsure by about that much, and those from the blank were mostly more negative than the measured ones.", "threshold_shift_of_all_cells_V": {"mean": -0.834, "standard_error": 0.07, "cells": 127, "mean_from_the_stack_with_no_layer": -0.569}, "r2SCAN": {"vacuum_step_hafnia_less_silica_eV": -1.754, "slab_gap_eV": 3.731, "highest_filled_state_shares": {"O": 0.92, "Si": 0.01, "Hf": 0.02, "Po": 0.02, "Th": 0.03}, "lowest_empty_state_shares": {"O": 0.47, "Si": 0.0, "Hf": 0.09, "Po": 0.43, "Th": 0.01}, "threshold_shift_V": -0.036, "largest_force_left_eV_per_angstrom": 0.109, "dopants": {"Po": {"effective_coordination_number": 4.02, "oxygen_bond_angstrom": 2.12, "share_of_its_oxygens_on_Si": 0.35, "share_of_its_oxygens_on_Hf": 0.47}, "Th": {"effective_coordination_number": 5.81, "oxygen_bond_angstrom": 2.336, "share_of_its_oxygens_on_Si": 0.45, "share_of_its_oxygens_on_Hf": 0.4}}, "Si_O_Si_bridges": 40, "oxygens_on_one_Si": 16, "O_O_bonds": 0}, "structure_from_the_learned_potentials": {"cell_angstrom": [10.5, 10.5, 30.0], "elements": "O O Si O Si O Si O O O O Si O Si O O Si O O O O O O Si O O O O Si O O O Si Si Si O O Si O O Si O Si O O Si Si O O Si O Si Si O Si Si O O O O O O O O O O O Si O O Si Si Hf O O Hf O Hf Hf O O O O O O Hf O Hf O O O O O Hf Hf O Hf Hf O O Hf Hf O O Hf Hf Hf O O Hf O Hf O O O O O O Hf Hf O O O Hf O Hf O O O O O O O O O O O O Hf O O O Hf Hf O O O O O O O O O O O Po O O Th O Th Po Th Po O Po Th O", "tags": "111000110001001010101111110011110111101001001100010100001011100110110101222222112212222211212222122111211211212111222212121211211121111121121121111111111111111111111111", "positions_angstrom": [[9.937, 1.779, 11.797], [3.767, 7.027, 9.162], [2.04, 4.639, 11.593], [10.055, 2.446, 9.168], [4.059, 4.326, 6.218], [10.076, 6.903, 8.01], [8.385, 6.323, 15.484], [9.987, 9.638, 15.845], [9.13, 8.247, 6.132], [6.52, 6.773, 7.973], [8.006, 0.011, 6.064], [4.027, 8.255, 10.22], [5.602, 4.932, 6.152], [1.937, 6.441, 5.91], [1.238, 7.439, 9.941], [5.473, 0.71, 6.801], [0.26, 8.24, 15.515], [7.048, 4.171, 8.205], [6.994, 7.163, 12.323], [9.766, 10.467, 7.916], [8.905, 0.178, 10.276], [5.641, 8.334, 10.126], [3.326, 9.688, 9.786], [3.221, 0.823, 9.686], [5.202, 4.993, 9.803], [2.006, 0.367, 16.078], [3.003, 5.303, 5.372], [2.064, 6.485, 7.536], [8.677, 0.688, 11.806], [1.807, 1.433, 10.335], [2.696, 4.888, 10.158], [4.896, 6.997, 16.586], [3.913, 1.186, 6.645], [8.101, 6.755, 11.24], [6.699, 4.384, 9.775], [8.968, 10.308, 13.123], [1.662, 5.986, 12.452], [9.46, 9.825, 6.426], [7.749, 5.278, 10.619], [7.665, 1.368, 8.258], [1.809, 9.397, 6.168], [8.104, 7.728, 9.924], [6.841, 5.403, 7.15], [6.835, 9.361, 8.177], [6.706, 2.914, 10.377], [0.437, 2.333, 10.602], [6.793, 7.977, 9.032], [0.389, 10.054, 5.643], [3.007, 0.001, 5.935], [5.851, 1.964, 11.338], [3.948, 2.685, 5.926], [3.788, 5.387, 9.099], [1.074, 7.456, 8.371], [0.328, 6.162, 5.606], [9.141, 1.09, 8.933], [9.542, 6.713, 6.484], [8.483, 4.768, 15.037], [3.537, 4.511, 7.699], [4.565, 1.357, 10.505], [8.054, 6.309, 17.104], [4.887, 5.32, 13.646], [3.166, 1.264, 8.09], [1.465, 8.93, 7.731], [5.318, 2.783, 12.618], [3.61, 7.939, 11.759], [2.218, 7.992, 5.406], [2.945, 3.801, 12.623], [9.216, 3.63, 16.048], [8.254, 5.712, 6.37], [7.056, 1.011, 11.931], [6.946, 0.243, 7.307], [4.353, 3.818, 13.436], [9.774, 8.784, 24.19], [2.77, 2.287, 22.621], [8.019, 4.691, 24.617], [8.023, 0.877, 23.102], [9.768, 2.289, 22.618], [4.521, 0.877, 23.105], [6.6, 7.71, 17.234], [6.185, 8.849, 18.92], [2.77, 7.535, 22.605], [1.022, 9.929, 24.622], [9.773, 9.044, 18.873], [8.025, 9.933, 24.623], [9.772, 5.008, 22.802], [6.272, 8.786, 24.194], [6.27, 10.262, 22.813], [1.024, 6.122, 23.085], [6.286, 6.309, 18.937], [9.469, 1.111, 18.918], [4.518, 9.932, 24.628], [2.727, 9.028, 18.774], [9.777, 7.535, 22.602], [2.772, 3.54, 24.203], [6.271, 3.544, 24.198], [8.02, 2.247, 24.574], [2.926, 2.404, 20.508], [9.77, 3.541, 24.2], [9.773, 10.262, 22.806], [9.598, 6.826, 11.888], [6.266, 2.396, 20.433], [4.448, 4.989, 19.233], [4.523, 2.245, 24.578], [4.624, 3.602, 20.712], [3.31, 8.146, 16.876], [1.022, 0.876, 23.1], [9.573, 2.384, 20.48], [1.074, 6.5, 20.877], [1.022, 7.486, 24.561], [9.773, 7.66, 20.466], [1.022, 4.685, 24.618], [2.768, 7.7, 20.45], [4.472, 8.872, 20.692], [4.564, 1.088, 20.986], [6.272, 5.008, 22.797], [8.025, 7.493, 24.556], [6.267, 2.288, 22.618], [2.774, 5.005, 22.804], [4.532, 10.286, 19.202], [8.023, 6.126, 23.083], [0.736, 3.793, 11.192], [4.523, 4.689, 24.619], [8.032, 6.33, 20.915], [2.772, 8.784, 24.193], [10.104, 3.93, 19.376], [7.953, 10.195, 19.122], [1.018, 2.242, 24.575], [4.48, 6.341, 20.926], [1.018, 8.773, 14.126], [7.998, 8.846, 20.643], [6.274, 7.538, 22.604], [4.486, 9.806, 17.158], [2.468, 4.095, 19.547], [6.259, 0.94, 19.008], [7.9, 3.615, 20.545], [3.99, 4.182, 17.386], [4.525, 7.492, 24.556], [0.997, 1.447, 20.818], [6.265, 7.626, 20.548], [2.772, 10.26, 22.809], [0.195, 4.156, 16.454], [6.143, 3.776, 18.7], [4.522, 6.124, 23.084], [8.136, 4.973, 19.009], [2.698, 0.633, 13.447], [7.956, 1.078, 20.967], [7.628, 9.542, 17.104], [9.716, 6.369, 18.928], [9.776, 7.036, 15.11], [1.047, 9.065, 20.67], [3.631, 8.631, 14.944], [6.004, 9.859, 14.322], [4.239, 3.065, 14.892], [7.155, 7.334, 15.111], [6.104, 1.663, 16.177], [5.735, 3.673, 16.448], [3.05, 1.19, 18.955], [9.098, 2.164, 15.368], [7.898, 0.216, 15.208], [3.065, 6.566, 18.67], [1.052, 5.242, 18.202], [0.926, 7.766, 11.916], [4.2, 0.494, 15.158], [0.925, 10.354, 19.029], [1.314, 7.622, 16.596], [0.911, 0.453, 14.386], [5.246, 7.572, 13.622], [8.276, 3.695, 17.384]]}, "structure_after_r2SCAN": {"cell_angstrom": [10.5, 10.5, 30.0], "elements": "O O Si O Si O Si O O O O Si O Si O O Si O O O O O O Si O O O O Si O O O Si Si Si O O Si O O Si O Si O O Si Si O O Si O Si Si O Si Si O O O O O O O O O O O Si O O Si Si Hf O O Hf O Hf Hf O O O O O O Hf O Hf O O O O O Hf Hf O Hf Hf O O Hf Hf O O Hf Hf Hf O O Hf O Hf O O O O O O Hf Hf O O O Hf O Hf O O O O O O O O O O O O Hf O O O Hf Hf O O O O O O O O O O O Po O O Th O Th Po Th Po O Po Th O", "tags": "111000110001001010101111110011110111101001001100010100001011100110110101222222112212222211212222122111211211212111222212121211211121111121121121111111111111111111111111", "positions_angstrom": [[9.946, 1.676, 11.812], [3.776, 6.988, 9.139], [1.983, 4.558, 11.565], [10.055, 2.446, 9.168], [4.059, 4.326, 6.218], [10.076, 6.903, 8.01], [8.05, 5.892, 15.408], [9.646, 9.255, 15.825], [9.13, 8.247, 6.132], [6.52, 6.773, 7.973], [8.006, 0.011, 6.064], [4.012, 8.227, 10.18], [5.602, 4.932, 6.152], [1.937, 6.441, 5.91], [1.234, 7.421, 9.939], [5.473, 0.71, 6.801], [-0.099, 7.855, 15.466], [7.048, 4.171, 8.205], [6.909, 7.022, 12.284], [9.766, 10.467, 7.916], [8.892, 0.148, 10.245], [5.621, 8.336, 10.101], [3.287, 9.65, 9.771], [3.202, 0.782, 9.669], [5.193, 4.954, 9.829], [1.732, -0.11, 16.081], [3.003, 5.303, 5.372], [2.064, 6.485, 7.536], [8.669, 0.599, 11.785], [1.803, 1.41, 10.326], [2.676, 4.856, 10.157], [4.535, 6.563, 16.473], [3.913, 1.186, 6.645], [8.071, 6.686, 11.234], [6.691, 4.338, 9.772], [8.921, 10.117, 13.04], [1.643, 5.893, 12.448], [9.46, 9.825, 6.426], [7.768, 5.209, 10.595], [7.665, 1.368, 8.258], [1.809, 9.397, 6.168], [8.082, 7.7, 9.948], [6.841, 5.403, 7.15], [6.835, 9.361, 8.177], [6.688, 2.865, 10.38], [0.42, 2.282, 10.605], [6.793, 7.977, 9.032], [0.389, 10.054, 5.643], [3.007, 0.001, 5.935], [5.845, 1.872, 11.302], [3.948, 2.685, 5.926], [3.784, 5.356, 9.109], [1.074, 7.456, 8.371], [0.328, 6.162, 5.606], [9.141, 1.09, 8.933], [9.542, 6.713, 6.484], [8.16, 4.35, 14.914], [3.537, 4.511, 7.699], [4.57, 1.272, 10.464], [7.652, 5.817, 17.004], [4.746, 5.012, 13.726], [3.166, 1.264, 8.09], [1.465, 8.93, 7.731], [5.265, 2.621, 12.597], [3.587, 7.851, 11.7], [2.218, 7.992, 5.406], [2.839, 3.599, 12.53], [8.91, 3.21, 15.917], [8.254, 5.712, 6.37], [7.054, 0.936, 11.92], [6.946, 0.243, 7.307], [4.198, 3.54, 13.404], [9.43, 8.228, 24.054], [2.426, 1.731, 22.485], [7.675, 4.135, 24.48], [7.679, 0.321, 22.965], [9.424, 1.733, 22.482], [4.177, 0.321, 22.968], [6.229, 7.26, 17.13], [5.853, 8.373, 18.83], [2.426, 6.979, 22.469], [0.678, 9.373, 24.486], [9.422, 8.553, 18.755], [7.681, 9.377, 24.486], [9.428, 4.452, 22.666], [5.929, 8.23, 24.058], [5.927, 9.706, 22.676], [0.68, 5.567, 22.948], [5.915, 5.822, 18.813], [9.147, 0.615, 18.759], [4.175, 9.377, 24.491], [2.419, 8.542, 18.632], [9.433, 6.979, 22.466], [2.428, 2.984, 24.067], [5.927, 2.988, 24.062], [7.676, 1.691, 24.438], [2.581, 1.868, 20.384], [9.426, 2.986, 24.064], [9.429, 9.706, 22.67], [9.561, 6.778, 11.898], [5.933, 1.884, 20.306], [4.111, 4.474, 19.129], [4.179, 1.689, 24.442], [4.285, 3.062, 20.582], [2.981, 7.75, 16.691], [0.678, 0.32, 22.964], [9.248, 1.848, 20.34], [0.731, 5.959, 20.726], [0.678, 6.931, 24.424], [9.439, 7.151, 20.328], [0.678, 4.129, 24.482], [2.422, 7.186, 20.32], [4.127, 8.346, 20.576], [4.217, 0.552, 20.852], [5.928, 4.453, 22.66], [7.681, 6.937, 24.42], [5.923, 1.732, 22.482], [2.43, 4.45, 22.668], [4.201, 9.779, 19.089], [7.679, 5.57, 22.946], [0.654, 3.766, 11.153], [4.179, 4.134, 24.482], [7.693, 5.789, 20.774], [2.428, 8.228, 24.056], [9.766, 3.433, 19.279], [7.627, 9.689, 19.014], [0.674, 1.686, 24.439], [4.137, 5.807, 20.806], [0.651, 8.418, 14.099], [7.657, 8.314, 20.53], [5.93, 6.982, 22.468], [4.214, 9.357, 17.021], [2.141, 3.549, 19.42], [5.92, 0.453, 18.883], [7.577, 3.072, 20.429], [3.704, 3.683, 17.261], [4.182, 6.936, 24.42], [0.657, 0.889, 20.671], [5.918, 7.108, 20.423], [2.428, 9.704, 22.673], [-0.108, 3.721, 16.311], [5.839, 3.293, 18.595], [4.178, 5.568, 22.947], [7.806, 4.461, 18.915], [2.307, 0.252, 13.38], [7.633, 0.536, 20.826], [7.26, 9.097, 16.981], [9.374, 5.88, 18.776], [9.443, 6.623, 15.089], [0.722, 8.532, 20.51], [3.326, 8.271, 14.791], [5.698, 9.523, 14.18], [3.979, 2.673, 14.778], [6.854, 6.945, 15.04], [5.825, 1.25, 16.041], [5.451, 3.242, 16.353], [2.688, 0.667, 18.827], [8.827, 1.749, 15.217], [7.596, -0.188, 15.112], [2.708, 6.041, 18.57], [0.728, 4.74, 18.132], [0.889, 7.665, 11.911], [3.871, 0.098, 15.051], [0.602, 9.833, 18.86], [0.98, 7.254, 16.519], [0.592, 0.102, 14.417], [5.048, 7.268, 13.488], [7.965, 3.229, 17.247]]}, "run_times": ["melt and quench of 2 cells with the learned potential PET-MAD, 64 runs (168 atoms): 4,283 to 6,099 s each on 4 vCPUs (AMD EPYC).", "r²SCAN relaxation, 128 runs (168 atoms): 510 to 3,477 s each on 16 vCPUs (AMD EPYC, Intel Xeon).", "HSE06 single point, 4 runs (168 atoms): 760 to 1,526 s each on 16 vCPUs (AMD EPYC, Intel Xeon)."]}